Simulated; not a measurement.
{"fragment": "CH2CNH", "formula": "C2H3N", "face": "Cu(111)", "about": "Part of a network of reactions for the thermal atomic layer deposition of Cu on itself. The slab was cut from the crystal at rev-vdW-DF2's lattice (a = 3.608 Å), and is 6.2 Å thick, with its lowest 50% of atoms held. In rev-vdW-DF2's tests of this slab with Cl, CO and an adatom, a finer k-mesh than the energies' moved an energy of adsorption by up to 0.02 eV (1.4%), a wider cell (where the site was the same) by 0.03 eV (2.2%), and more held layers by 0.04 eV (3.0%), where the percentages are of those energies' mean size.", "method": "Plane-wave PAW DFT. rev-vdW-DF2 made the structures and vibrations, from starts that learned potentials proposed, and r²SCAN+rVV10, optB88-vdW and RPBE are single points on those structures. optB88-vdW is close kin to rev-vdW-DF2, so their agreement shows little, and RPBE has no dispersion, so it binds large fragments too weakly. A star marks what is adsorbed. Each fragment is alone in its cell on a clean face, where a film that grows is crowded and rough. Energies are electronic, with no zero-point energy unless they say so. The slab is Cu64, with its lowest 32 atoms held, in a cell of 0.90 nm² by 22.5 Å, with a dipole correction. Its k-mesh is 2×2 shifted for structures and 4×4 shifted for energies, which are extrapolated from a Gaussian smearing of 0.2 eV. Each energy had a search for lower electronic states. rev-vdW-DF2's also tested for a magnet, and the other methods have spin only where it found one. Free molecules and solids were relaxed in rev-vdW-DF2 too, in cells and meshes of their own, and each method has one cutoff for them and the slab. Atoms count as bonded within 1.22 times the sum of their covalent radii plus 0.1 Å, and hollows of different stacking aren't told apart. Wavenumbers are with the slab held still, so by the reduced mass the stretch of a bond to one of its atoms is too low, by up to about half where that atom is much the lighter.", "search": "The learned potential PET-MAD relaxed 112 starts, which were made by docking it at random sites. It then tried 64 changes to the lowest. Another learned potential relaxed 144 more starts. DFT relaxed 3 of the proposed structures.", "known_errors": ["Against 9 binding energies of H, O and small molecules on Ru, Rh and Ir, derived from measurements, the mean absolute error was 0.33 eV (29% of the mean size) in rev-vdW-DF2, 0.49 (43%) in r²SCAN+rVV10, 0.33 (29%) in optB88-vdW and 0.29 (25%) in RPBE. In rev-vdW-DF2, all of them were too strong. RPBE's error is mostly that of NH₃ and two alkanes, which it binds too weakly or not at all. In rev-vdW-DF2, 7 differences between them of over 0.2 eV (0.61 on average) were 25% off, and 100% had the right sign. So rev-vdW-DF2 missed our pass mark (0.2 eV and 25%, with differences under 50% off and 85% right in sign). Trends between faces are barely tested. No measured case had a halogen, a precursor or a large ligand, or was on Mo or a compound.", "A random 75 early fragments were searched again, about three times as hard and from another seed. In rev-vdW-DF2 that found a state over 0.1 eV lower (3% of a mean formation energy) in 6 of them, by at most 0.8 eV. The larger ones among them had had about 50 to 65 starts on PET-MAD, where later ones have 112."], "adsorption_energy_eV": {"reaction": "CH2CNH(g) → CH2CNH*", "rev-vdW-DF2": -0.78, "r²SCAN+rVV10": -1.19, "optB88-vdW": -0.73, "RPBE": 0.24, "range": "1.43 eV, 195% of their mean size (0.46 eV without RPBE)", "signs": "differ, but only by RPBE's"}, "formation_energy_eV": {"reaction": "2 CH4(g) + NH3(g) → CH2CNH* + 4 H2(g)", "rev-vdW-DF2": 3.52, "r²SCAN+rVV10": 3.59, "optB88-vdW": 3.5, "RPBE": 4.67, "range": "1.17 eV, 31% of their mean size (0.09 eV without RPBE)", "signs": "agree"}, "desorption": {"about": "Whole, by detailed balance with an ideal gas, assuming that every collision sticks with no barrier, on 15 sites a nm². It may react sooner. The adsorbate's atoms vibrate harmonically on a rigid slab, with imaginary modes and those under 50 cm⁻¹ raised to that, which understates the entropy of what is loosely bound.", "°C": [200, 300, 400], "rev-vdW-DF2_zero_point_change_on_adsorbing_eV": 0.05, "free_energy_of_adsorption_at_10_Pa_eV": {"rev-vdW-DF2": [0.58, 0.85, 1.13], "r²SCAN+rVV10": [0.17, 0.45, 0.72], "optB88-vdW": [0.63, 0.9, 1.18]}, "log10_rate_constant_per_s": {"rev-vdW-DF2": [10.3, 11.6, 12.5], "r²SCAN+rVV10": [5.9, 8.0, 9.4], "optB88-vdW": [10.8, 12.0, 12.8], "range": [4.9, 4.0, 3.4]}, "unbound_at_this_structure_or_too_weakly_bound_for_a_rate_in": ["RPBE"]}, "in_rev-vdW-DF2": {"bonded": "C to 1 Cu; C to 3 Cu; N to 2 Cu", "bonds_to_the_slab_Å": {"C1–Cu(s)": [2.18], "C4–Cu(s)": [1.93, 2.36, 2.38], "N5–Cu(s)": [2.04, 2.06]}, "own_bonds_Å": {"C1–H2": 1.09, "C1–H3": 1.1, "C1–C4": 1.41, "C4–N5": 1.37, "N5–H6": 1.03}, "bader_charge_e": -0.67, "bader_charges_e": {"C1": -0.16, "H2": 0.04, "H3": 0.02, "C4": 0.19, "N5": -1.11, "H6": 0.35}, "work_function_eV": {"clean": 5.02, "with_it": 4.58}, "d_band_centre_of_the_bonded_atoms_when_clean_eV": -2.44, "largest_move_of_a_slab_atom_Å": 0.19, "wavenumbers_cm-1": "124 166 228 238 353 390 546 619 681 806 950 1074 1207 1294 1417 2966 3082 3259", "poses_and_their_eV_above_it_on_the_structures_mesh": [["C to 1 Cu; C to 3 Cu; N to 2 Cu", 0.0], ["N to 1 Cu", 0.21]], "structure_Å": "C1 0.00 0.00 2.23; H2 0.09 -1.06 2.46; H3 0.51 0.68 2.93; C4 -1.14 0.44 1.52; N5 -1.69 1.69 1.61; H6 -1.40 2.26 2.42; Cu(s) 0.72 -0.20 0.18; Cu(s) -1.90 -0.41 -0.03; Cu(s) -0.52 2.10 -0.04; Cu(s) -3.10 2.01 0.17"}, "run_times": ["a search for a fragment's poses with the learned potential PET-MAD (70 atoms): 358 s on 16 vCPUs (AMD EPYC).", "relaxations with a learned potential, and not DFT (70 atoms): 28 s on one shared H100.", "rev-vdW-DF2 relaxation of a slab, 4 runs (64 to 70 atoms): 33 to 428 s each on 16 vCPUs (AMD EPYC, Intel Xeon).", "rev-vdW-DF2 single point on a slab, with a search for lower electronic states, 3 runs (64 to 70 atoms): 61 to 409 s each on 16 vCPUs (AMD EPYC, Intel Xeon).", "r²SCAN+rVV10 single point on a slab, with a search for lower electronic states, 2 runs (64 to 70 atoms): 156 to 624 s each on 16 vCPUs (AMD EPYC, Intel Xeon).", "optB88-vdW single point on a slab, with a search for lower electronic states, 2 runs (64 to 70 atoms): 45 to 51 s each on 16 vCPUs (AMD EPYC).", "RPBE single point on a slab, with a search for lower electronic states, 2 runs (64 to 70 atoms): 42 to 195 s each on 16 vCPUs (AMD EPYC).", "rev-vdW-DF2 force constants of an adsorbate by finite differences in the DFT code (70 atoms): 798 s on 16 vCPUs (Intel Xeon)."]}